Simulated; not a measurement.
{"formula": "PdAu3F9", "space_group": "Cc", "property": "electric field gradients and quadrupole couplings", "method": {"name": "r²SCAN", "program": "dft", "known_error": "These runs use's own PAW data, which differ from the ground state's."}, "notes": ["The gradients are for atoms at rest. Vzz is the tensor's principal value of largest size. A coupling is the size of eQVzz/h, for the isotope's tabulated quadrupole moment Q (Stone, IAEA, INDC(NDS)-0833, 2021). A site's number counts its element's sites in the structure's order.", "Spin–orbit coupling is left out, which can move the gradients at and beside Au. In our tests it moved some heavy elements' by next to nothing, and Bi's in Bi₂Se₃ by over half."], "caution": "Some of these results are doubtful; see the notes after them.", "values": {"sites": {"Pd": {"Vzz_1e21_V_per_m2": null}, "Au1": {"Vzz_1e21_V_per_m2": -4.74, "asymmetry": 0.87, "Vzz_axis": "at 55° to its shortest bond (to F)", "isotope": "197Au", "quadrupole_coupling_size_MHz": 62.7, "highest_NQR_line_MHz": 35.1}, "Au2": {"Vzz_1e21_V_per_m2": -11.1, "asymmetry": 0.64, "Vzz_axis": "at 87° to its shortest bond (to F)", "isotope": "197Au", "quadrupole_coupling_size_MHz": 147, "highest_NQR_line_MHz": 78.1}, "Au3": {"Vzz_1e21_V_per_m2": 32.2, "asymmetry": 0.65, "Vzz_axis": "at 81° to its shortest bond (to F)", "isotope": "197Au", "quadrupole_coupling_size_MHz": 426, "highest_NQR_line_MHz": 227}, "F1": {"Vzz_1e21_V_per_m2": 26.9, "asymmetry": 0.04}, "F2": {"Vzz_1e21_V_per_m2": 27.0, "asymmetry": 0.15}, "F3": {"Vzz_1e21_V_per_m2": 24.6, "asymmetry": 0.18}, "F4": {"Vzz_1e21_V_per_m2": 16.5, "asymmetry": 0.86}, "F5": {"Vzz_1e21_V_per_m2": 25.8, "asymmetry": 0.06}, "F6": {"Vzz_1e21_V_per_m2": 24.7, "asymmetry": 0.06}, "F7": {"Vzz_1e21_V_per_m2": 26.7, "asymmetry": 0.11}, "F8": {"Vzz_1e21_V_per_m2": -15.4, "asymmetry": 0.69}, "F9": {"Vzz_1e21_V_per_m2": -15.7, "asymmetry": 0.74}}}, "structure": {"cell": {"a": 14.232, "b": 7.771, "c": 9.27, "beta": 127.73}, "sites": [["Pd", "4a", 0, 0.1563, 0], ["Au", "4a", -0.0087, 0.3827, 0.6429], ["Au", "4a", 0.2341, 0.1292, 0.6316], ["Au", "4a", 0.3096, 0.4312, 0.6626], ["F", "4a", 0.0542, 0.1217, 0.2419], ["F", "4a", 0.0261, 0.4048, 0.0409], ["F", "4a", 0.1432, 0.2342, 0.709], ["F", "4a", 0.1634, 0.1231, 0.0832], ["F", "4a", 0.1663, 0.4694, 0.4197], ["F", "4a", 0.3417, 0.316, 0.414], ["F", "4a", 0.3381, 0.023, 0.5801], ["F", "4a", 0.4543, 0.4033, 0.9245], ["F", "4a", 0.4337, 0.3171, 0.2375]], "relaxed_in": "r²SCAN", "starting_structure": "a calculated one from the Alexandria database"}, "ground_state": {"method": "r²SCAN", "program": "dft", "energy_above_hull_meV_per_atom": null, "magnetic_order": "none"}, "notes_on_the_results": {"notes": ["In 10²¹ V/m², Vzz comes out as −2.96 (asymmetry 0.40) at Pd. That isn't given as a value, since it's what is left of large parts that cancel, on which our codes have disagreed.", "By Löwdin's projections in the DFT code, Au1's d orbitals hold 9.38 electrons, and dxy + dx²−y² − (dxz + dyz)/2 − dz² is −0.13, with z along the axis of Vzz; Au2's d orbitals hold 9.18 electrons, and dxy + dx²−y² − (dxz + dyz)/2 − dz² is −0.59, with z along the axis of Vzz; Au3's d orbitals hold 9.23 electrons, and dxy + dx²−y² − (dxz + dyz)/2 − dz² is +0.06, with z along the axis of Vzz. These counts move charge from anions to cations, so they compare only between sites with like neighbours, and to about 0.03 electron. A positive imbalance makes Vzz more positive, but uneven p orbitals, which aren't counted, often outweigh it.", "The gradient at Au1, Au2 and Au3 is less sure than the known error says. Those of linear gold(I) were 11 to 38% too small, and those of square-planar gold(III) up to 1.9 mm/s off, most of all where the measured one is near zero.", "At F1, F2, F3, F4, F5, F6, F7, F8 and F9, a coarser mesh of k-points may change the gradient by up to a quarter, or by 0.04 × 10²¹ V/m² where it is small.", "Where the asymmetry is near 1, Vzz's sign and axis say little.", "The remaining notes are on the crystal's structure and ground state.", "The crystal's relaxation moved far from the starting structure.", "The ground state's bands, in r²SCAN, touch or overlap only slightly, and that functional can close a real gap.", "Spin–orbit coupling takes the ground state's density of states at the Fermi level from 0.07 to 0.10 per eV per atom.", "We don't give the energy above the hull, which is in doubt."]}, "run_times": {"this_property": ["r²SCAN single point with electric field gradients (26 atoms, 288 k-points): 2.2 min on 16 vCPUs (Intel Xeon).", "r²SCAN single point with electric field gradients on a coarser k-mesh as a check (26 atoms, 144 k-points): 3.1 min on 4 vCPUs (Intel Xeon).", "r²SCAN single point (26 atoms, 240 k-points): 78 s on 16 vCPUs (AMD EPYC).", "Together these used 68 vCPU-minutes."]}}